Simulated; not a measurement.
{"material": "amorphous SiO₂/largely crystalline HfO₂ with an oxide layer of 75% Y and 25% Lu", "family": "dipole layers between amorphous silica and largely crystalline hafnia", "design": {"dopant": "Y", "codopant": "Lu", "share": 25}, "added_cations_1e14_per_cm2": {"Lu": 1.81, "Y": 5.44}, "method": "Learned potentials made this structure. NEP89 quenched the two films, and PET-MAD relaxed them, and then, with every mass set to 25 u, melted the middle of the stack at 5000 K, held it at 3200 K for 4.5 ps, cooled it to 1400 K in 9 ps and then to 100 K, and relaxed it. r²SCAN at 500 eV (PAW, Γ point, dipole correction) then relaxed it for up to 12 steps, towards 0.12 eV/Å. Atoms tagged 0 stayed where the potentials put them, and those tagged 2 moved as one body. The undoped stacks' and crystalline oxides' values were calculated beforehand in the DFT code, with the same PAW files. A threshold shift is the vacuum step of a blank, which is the same stack with a layer of HfO₂, less this stack's.", "check_against_measurements": "This method missed its check: for six elements, differences between mean shifts were 0.32 V off, where 0.25 was allowed and predicting no change gives 0.44. That supports a large change's direction, and not its size. The other quantities are unchecked. No measured shift was compared for Lu. Measured with Y alone, in other stacks: −0.14 V for 0.1 nm of its oxide, and −0.22 V for 0.7 nm (Zheng et al., IEEE Transactions on Electron Devices, 2022).", "limits": "There is no silicon channel, gate metal or fixed charge, and the layer was put at the interface by hand. The potentials have no explicit long-range electrostatics. PET-MAD's energies favour large dipoles more than r²SCAN's do, so it probably exaggerates differences between layers. The slab's free faces can set its gap. The melt's height is fixed by an assumed volume for each oxide, which the added thickness mostly repeats.", "note": "This is one small glass. Its step scatters from glass to glass by 0.6 to 1.2 V, depending on the layer, so only the mean of many is a prediction. A state's shares are as the DFT code divides it among the atoms, and another division would give other shares.", "zero_of_the_shifts": "The blank only adds HfO₂ to HfO₂, which should shift nothing, yet its vacuum step lies 0.26 ± 0.05 V from that of the stack with no layer, for an unknown cause. So the zero of these shifts is unsure by about that much, and those from the blank were mostly more negative than the measured ones.", "threshold_shift_of_all_cells_V": {"mean": -0.288, "standard_error": 0.077, "cells": 128, "mean_from_the_stack_with_no_layer": -0.024}, "r2SCAN": {"vacuum_step_hafnia_less_silica_eV": -1.727, "slab_gap_eV": 3.549, "highest_filled_state_shares": {"O": 0.94, "Si": 0.06, "Hf": 0.0, "Y": 0.0, "Lu": 0.0}, "lowest_empty_state_shares": {"O": 0.4, "Si": 0.0, "Hf": 0.6, "Y": 0.0, "Lu": 0.0}, "threshold_shift_V": 0.461, "largest_force_left_eV_per_angstrom": 0.078, "dopants": {"Lu": {"effective_coordination_number": 4.75, "oxygen_bond_angstrom": 2.163, "share_of_its_oxygens_on_Si": 0.8, "share_of_its_oxygens_on_Hf": 0.2}, "Y": {"effective_coordination_number": 5.21, "oxygen_bond_angstrom": 2.252, "share_of_its_oxygens_on_Si": 0.46, "share_of_its_oxygens_on_Hf": 0.71}}, "Si_O_Si_bridges": 36, "oxygens_on_one_Si": 23, "O_O_bonds": 0}, "structure_from_the_learned_potentials": {"cell_angstrom": [10.5, 10.5, 29.0], "elements": "O O Si O O O O O O Si Si O Si Si Si O O O Si O O O Si O O O Si Si O O Si O O O Si O Si O O Si O O O O O Si O Si O Si Si O O Si Si Si O O O O O Si O O O O Si Si O O O O Hf O O Hf Hf O O Hf O O O Hf O O O O O O O O O Hf O O O Hf Hf O O Hf O Hf O O Hf O Hf O Hf O O O Hf O Hf Hf O O O O O Hf Hf O Hf Hf Hf Hf O O O O O O Hf O O O O Hf O O O O O O O Y O Lu Y Y O Y O O O Lu O O Y Y", "tags": "01111011100000101111101111100001011011100010001001100011011011101101010121122121111122211211222211222111122221212111122222112112111111221122222211111111111111111111", "positions_angstrom": [[4.499, 5.243, 7.946], [3.83, 5.151, 10.4], [7.238, 5.155, 15.535], [6.17, 9.276, 16.258], [6.782, 0.716, 14.191], [5.368, 9.921, 7.775], [9.99, 8.058, 15.043], [10.276, 9.312, 7.595], [8.246, 7.022, 10.997], [0.792, 3.009, 8.596], [7.914, 2.068, 6.322], [8.447, 5.785, 8.455], [2.76, 0.124, 5.581], [0.438, 2.083, 5.811], [7.722, 6.9, 9.458], [2.792, 8.955, 5.168], [3.368, 2.72, 17.109], [7.991, 8.385, 8.815], [8.152, 8.261, 12.114], [6.126, 6.522, 9.549], [2.23, 2.996, 9.426], [0.823, 3.657, 5.427], [0.21, 8.081, 13.588], [5.934, 1.192, 9.771], [7.123, 9.382, 11.612], [9.606, 1.488, 12.086], [2.943, 3.681, 10.694], [3.788, 9.513, 7.969], [1.086, 4.467, 7.877], [6.609, 2.054, 5.317], [2.963, 7.455, 5.999], [0.758, 6.568, 13.438], [4.731, 3.863, 5.691], [3.502, 7.431, 13.496], [5.7, 2.571, 10.655], [4.02, 1.155, 5.163], [2.628, 3.273, 15.652], [9.734, 8.647, 12.412], [3.341, 9.753, 11.985], [8.201, 5.135, 6.998], [9.337, 1.757, 5.568], [6.716, 5.608, 6.429], [1.155, 0.232, 10.697], [8.079, 3.522, 7.026], [2.84, 0.066, 7.201], [6.01, 0.874, 8.191], [6.041, 3.909, 9.802], [5.057, 2.26, 5.849], [9.622, 5.495, 6.228], [10.208, 1.062, 10.67], [3.084, 9.014, 13.457], [3.342, 8.028, 7.476], [1.396, 0.926, 5.121], [5.08, 5.308, 6.416], [2.274, 9.531, 10.698], [8.978, 3.396, 19.274], [7.493, 1.018, 7.512], [1.462, 9.184, 13.749], [5.751, 1.816, 16.696], [1.676, 6.366, 6.016], [1.984, 4.25, 11.809], [5.146, 5.238, 9.42], [10.26, 2.441, 9.717], [4.261, 6.503, 5.618], [3.377, 9.684, 9.516], [7.582, 4.078, 14.429], [0.707, 5.04, 6.365], [9.209, 9.446, 8.666], [0.707, 1.94, 7.393], [3.606, 4.334, 14.951], [5.08, 1.998, 7.462], [9.198, 0.005, 9.867], [9.099, 4.702, 22.34], [1.365, 4.084, 16.29], [5.294, 2.172, 19.553], [3.847, 2.115, 23.445], [7.347, 2.116, 23.447], [6.393, 4.661, 16.842], [5.596, 6.064, 23.82], [2.413, 8.476, 17.708], [1.988, 10.283, 20.217], [3.791, 4.884, 18.16], [7.6, 2.924, 18.532], [7.778, 7.951, 15.536], [0.343, 8.838, 22.064], [9.1, 3.259, 23.869], [3.847, 8.837, 22.061], [9.02, 2.224, 20.4], [8.741, 9.65, 16.293], [3.851, 6.116, 21.862], [2.222, 2.215, 19.509], [7.401, 7.647, 18.036], [7.342, 8.836, 22.062], [9.092, 9.95, 22.347], [7.345, 6.117, 21.862], [9.093, 0.816, 23.82], [0.534, 5.482, 18.195], [0.58, 6.661, 19.752], [5.595, 9.954, 22.35], [7.352, 3.587, 22.054], [2.096, 3.257, 23.863], [0.341, 1.167, 19.756], [10.437, 3.043, 18.638], [3.714, 0.81, 19.796], [5.681, 7.566, 19.959], [0.348, 6.118, 21.86], [5.6, 4.704, 22.338], [5.596, 0.819, 23.826], [0.344, 7.361, 23.45], [7.253, 0.027, 18.269], [3.846, 7.362, 23.45], [4.332, 7.497, 17.782], [9.091, 8.505, 23.874], [2.106, 5.013, 20.189], [7.337, 0.648, 16.111], [2.43, 7.543, 19.653], [7.385, 6.442, 19.761], [0.346, 2.114, 23.444], [2.095, 6.062, 23.816], [3.85, 3.586, 22.052], [2.096, 0.815, 23.817], [0.343, 0.867, 21.86], [5.602, 10.219, 20.218], [7.184, 1.227, 19.842], [7.342, 7.361, 23.451], [8.865, 4.843, 20.001], [1.88, 3.926, 18.394], [2.095, 9.949, 22.345], [5.36, 3.402, 17.917], [4.061, 6.267, 19.655], [5.766, 4.994, 20.0], [9.172, 7.4, 20.003], [2.109, 9.94, 16.427], [3.999, 10.119, 18.155], [3.853, 0.867, 21.863], [2.095, 8.505, 23.873], [5.763, 8.941, 18.358], [9.117, 10.295, 20.267], [7.343, 0.867, 21.863], [0.348, 3.587, 22.05], [5.592, 8.508, 23.879], [2.099, 4.701, 22.338], [9.096, 6.064, 23.818], [5.598, 3.261, 23.865], [6.279, 6.466, 15.182], [2.258, 7.135, 16.238], [2.228, 1.84, 15.031], [7.628, 7.904, 13.603], [8.576, 6.027, 16.008], [9.153, 9.118, 18.481], [4.134, 2.627, 11.11], [8.156, 2.278, 13.449], [5.649, 0.081, 12.473], [0.229, 0.315, 15.781], [4.169, 9.904, 14.251], [0.341, 6.136, 16.053], [0.02, 0.381, 17.991], [8.972, 1.62, 15.388], [6.506, 2.193, 11.98], [2.298, 6.318, 12.014], [1.764, 8.022, 10.896], [0.471, 8.004, 18.078], [4.163, 6.3, 15.637], [3.891, 0.613, 16.041]]}, "structure_after_r2SCAN": {"cell_angstrom": [10.5, 10.5, 29.0], "elements": "O O Si O O O O O O Si Si O Si Si Si O O O Si O O O Si O O O Si Si O O Si O O O Si O Si O O Si O O O O O Si O Si O Si Si O O Si Si Si O O O O O Si O O O O Si Si O O O O Hf O O Hf Hf O O Hf O O O Hf O O O O O O O O O Hf O O O Hf Hf O O Hf O Hf O O Hf O Hf O Hf O O O Hf O Hf Hf O O O O O Hf Hf O Hf Hf Hf Hf O O O O O O Hf O O O O Hf O O O O O O O Y O Lu Y Y O Y O O O Lu O O Y Y", "tags": "01111011100000101111101111100001011011100010001001100011011011101101010121122121111122211211222211222111122221212111122222112112111111221122222211111111111111111111", "positions_angstrom": [[4.499, 5.243, 7.946], [3.834, 5.125, 10.388], [7.322, 5.135, 15.448], [6.244, 9.255, 16.139], [6.838, 0.692, 14.097], [5.368, 9.921, 7.775], [10.042, 8.04, 14.95], [10.223, 9.31, 7.434], [8.275, 7.019, 10.95], [0.792, 3.009, 8.596], [7.914, 2.068, 6.322], [8.447, 5.785, 8.455], [2.76, 0.124, 5.581], [0.438, 2.083, 5.811], [7.72, 6.91, 9.427], [2.792, 8.955, 5.168], [3.453, 2.724, 16.925], [7.992, 8.38, 8.758], [8.2, 8.278, 12.035], [6.124, 6.528, 9.548], [2.246, 2.967, 9.395], [0.823, 3.657, 5.427], [0.254, 8.058, 13.496], [5.939, 1.186, 9.769], [7.2, 9.406, 11.498], [9.645, 1.4, 12.034], [2.946, 3.641, 10.672], [3.788, 9.513, 7.969], [1.086, 4.467, 7.877], [6.609, 2.054, 5.317], [2.963, 7.455, 5.999], [0.791, 6.54, 13.361], [4.731, 3.863, 5.691], [3.54, 7.403, 13.381], [5.714, 2.575, 10.638], [4.02, 1.155, 5.163], [2.712, 3.257, 15.461], [9.785, 8.642, 12.33], [3.36, 9.776, 11.942], [8.201, 5.135, 6.998], [9.337, 1.757, 5.568], [6.716, 5.608, 6.429], [1.187, 0.23, 10.63], [8.079, 3.522, 7.026], [2.84, 0.066, 7.201], [6.01, 0.874, 8.191], [6.05, 3.908, 9.776], [5.057, 2.26, 5.849], [9.622, 5.495, 6.228], [10.232, 1.028, 10.601], [3.13, 8.986, 13.38], [3.342, 8.028, 7.476], [1.396, 0.926, 5.121], [5.08, 5.308, 6.416], [2.297, 9.535, 10.668], [9.077, 3.326, 19.119], [7.493, 1.018, 7.512], [1.508, 9.153, 13.684], [5.822, 1.787, 16.595], [1.676, 6.366, 6.016], [1.97, 4.195, 11.778], [5.155, 5.236, 9.412], [10.259, 2.448, 9.712], [4.261, 6.503, 5.618], [3.416, 9.684, 9.512], [7.633, 4.074, 14.32], [0.707, 5.04, 6.365], [9.209, 9.436, 8.554], [0.707, 1.94, 7.393], [3.676, 4.338, 14.768], [5.08, 1.998, 7.462], [9.25, -0.012, 9.759], [9.191, 4.637, 22.174], [1.441, 4.046, 16.111], [5.386, 2.121, 19.414], [3.939, 2.05, 23.279], [7.439, 2.051, 23.281], [6.532, 4.628, 16.778], [5.688, 6.0, 23.654], [2.489, 8.454, 17.574], [2.081, 10.226, 20.05], [3.874, 4.863, 18.003], [7.696, 2.853, 18.388], [7.839, 7.934, 15.445], [0.435, 8.774, 21.898], [9.192, 3.195, 23.703], [3.939, 8.773, 21.895], [9.118, 2.174, 20.263], [8.813, 9.639, 16.163], [3.943, 6.051, 21.695], [2.322, 2.156, 19.317], [7.489, 7.604, 17.862], [7.433, 8.772, 21.896], [9.184, 9.886, 22.181], [7.437, 6.053, 21.695], [9.184, 0.751, 23.653], [0.621, 5.428, 18.029], [0.669, 6.599, 19.588], [5.687, 9.889, 22.184], [7.443, 3.523, 21.887], [2.188, 3.192, 23.697], [0.435, 1.112, 19.591], [10.536, 2.983, 18.487], [3.804, 0.766, 19.639], [5.785, 7.502, 19.799], [0.439, 6.054, 21.694], [5.692, 4.639, 22.172], [5.688, 0.754, 23.66], [0.436, 7.296, 23.284], [7.344, -0.022, 18.133], [3.937, 7.297, 23.284], [4.407, 7.469, 17.637], [9.183, 8.441, 23.708], [2.182, 4.95, 20.025], [7.414, 0.636, 16.009], [2.521, 7.487, 19.515], [7.478, 6.377, 19.583], [0.437, 2.05, 23.278], [2.187, 5.997, 23.65], [3.941, 3.521, 21.885], [2.187, 0.751, 23.651], [0.435, 0.802, 21.694], [5.692, 10.158, 20.06], [7.275, 1.178, 19.691], [7.434, 7.297, 23.285], [8.956, 4.774, 19.839], [1.971, 3.878, 18.221], [2.187, 9.884, 22.179], [5.44, 3.379, 17.802], [4.148, 6.232, 19.496], [5.846, 4.926, 19.839], [9.245, 7.333, 19.844], [2.179, 9.929, 16.306], [4.086, 10.085, 18.003], [3.945, 0.802, 21.696], [2.187, 8.44, 23.706], [5.843, 8.899, 18.206], [9.213, 10.241, 20.112], [7.434, 0.803, 21.697], [0.439, 3.522, 21.883], [5.684, 8.444, 23.713], [2.191, 4.636, 22.172], [9.188, 5.999, 23.652], [5.69, 3.197, 23.698], [6.351, 6.431, 15.1], [2.321, 7.126, 16.098], [2.337, 1.817, 14.842], [7.652, 7.93, 13.512], [8.668, 6.0, 15.88], [9.24, 9.065, 18.333], [4.15, 2.613, 11.087], [8.22, 2.264, 13.369], [5.707, 0.054, 12.388], [0.285, 0.243, 15.616], [4.24, 9.828, 14.18], [0.422, 6.09, 15.89], [0.107, 0.323, 17.84], [9.046, 1.605, 15.289], [6.536, 2.209, 11.951], [2.328, 6.282, 11.928], [1.796, 8.025, 10.863], [0.563, 7.964, 17.959], [4.217, 6.292, 15.479], [3.962, 0.608, 15.91]]}, "run_times": ["melt and quench of 2 cells with the learned potential PET-MAD, 64 runs (164 atoms): 2,551 to 5,134 s each on 4 vCPUs (AMD EPYC, Intel Xeon).", "r²SCAN relaxation, 128 runs (164 atoms): 140 to 786 s each on 16 vCPUs (AMD EPYC, Intel Xeon).", "HSE06 single point, 4 runs (164 atoms): 558 to 772 s each on 16 vCPUs (AMD EPYC)."]}